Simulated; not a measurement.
{"formula": "Mg2InPN4", "space_group": "Pmn2_1", "property": "effective masses", "method": {"name": "r²SCAN without spin–orbit coupling or phonons, as the bare bands' conductivity masses, averaged over each edge's carriers at 300 K", "program": "The DFT code and BoltzTraP2 26.3.1", "known_error": "In our tests against HSE06 with spin–orbit coupling, r²SCAN's mean masses were 8% off for the electrons of 12 semiconductors and 13% off for the holes of nine, which were mostly too light."}, "notes": ["A carrier's mass is the harmonic mean over directions.", "The distance to the next band is the least at one k-point, among the states within 0.1 eV of the edge.", "Coordinates of k are in the reciprocal axes of the conventional cell.", "The remaining notes are on the crystal's structure and ground state.", "The gap in r²SCAN is typically 20 to 30% too narrow, by our tests."], "caution": "Some of these results are doubtful; see the notes after them.", "values": {"electron_mass_mₑ": 0.31, "electron_masses_by_direction_mₑ": {"along a": 0.23, "along c": 0.36, "along b": 0.37}, "electron_density_of_states_mass_mₑ": 0.31, "effective_density_of_conduction_states_at_300_K_per_cm3": 4.2e+18, "conduction_bottom_at": "Γ", "distance_to_the_next_conduction_band_eV": 1.39, "hole_mass_mₑ": 2.0, "hole_masses_by_direction_mₑ": {"along a": 0.85, "along c": 5.3, "along b": 8.0}, "hole_density_of_states_mass_mₑ": 4.3, "effective_density_of_valence_states_at_300_K_per_cm3": 2.3e+20, "valence_top_at": "Γ", "distance_to_the_next_valence_band_eV": 0.37}, "structure": {"cell": {"a": 6.433, "b": 5.662, "c": 5.231}, "sites": [["Mg", "4b", 0.2473, 0.169, 0], ["In", "2a", 0, 0.352, 0.4983], ["P", "2a", 0, 0.676, 0.9925], ["N", "2a", 0, 0.3938, 0.0828], ["N", "2a", 0, 0.6897, 0.6776], ["N", "4b", 0.2077, 0.8188, 0.1046]], "relaxed_in": "r²SCAN", "starting_structure": "a calculated one from the Alexandria database"}, "ground_state": {"method": "r²SCAN", "program": "dft", "energy_above_hull_meV_per_atom": 8, "magnetic_order": "none"}, "notes_on_the_results": {"notes": ["HSE06 puts the valence top at zone-boundary point k = (0, 0.5, 0), so the holes' masses may differ from these."]}, "run_times": {"this_property": ["r²SCAN single point with band energies (16 atoms, 48 k-points, bands at 63 k-points): 28 s on 4 vCPUs (AMD EPYC).", "r²SCAN single point with band energies, 5 runs (16 atoms, 48 k-points): from 11 s (bands at 120 k-points) to 26 s (bands at 320 k-points) on 16 vCPUs (AMD EPYC), summing to 1.8 min.", "BoltzTraP2, band interpolation and Boltzmann transport (16 atoms, 5 bands, 667 irreducible k-points): 27 s on 4 vCPUs (AMD EPYC).", "Together these used 32 vCPU-minutes."]}}